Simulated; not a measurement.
{"step": "cyclo[C(CHCH3)CHCHCHCH]* + O* → cyclo[C(CHCH2)CHCHCHCH]* + OH*", "face": "Rh(100)", "about": "Part of a network of reactions for the thermal atomic layer deposition of Rh on itself. The slab was cut from the crystal at rev-vdW-DF2's lattice (a = 3.811 Å), and is 7.6 Å thick, with its lowest 60% of atoms held. In rev-vdW-DF2 its surface energy is 14% above that of the lowest face that was tried, (111). In rev-vdW-DF2's tests of this slab with Cl, CO and an adatom, a finer k-mesh than the energies' moved an energy of adsorption by up to 0.01 eV (0.6%), a wider cell (where the site was the same) by 0.007 eV (0.4%), and more held layers by 0.02 eV (1.1%), where the percentages are of those energies' mean size.", "method": "Plane-wave PAW DFT in our DFT code. rev-vdW-DF2 made the structures and vibrations, from starts that learned potentials proposed, and r²SCAN+rVV10, optB88-vdW and RPBE are single points on those structures. optB88-vdW is close kin to rev-vdW-DF2, so their agreement shows little, and RPBE has no dispersion, so it binds large fragments too weakly. A star marks what is adsorbed. Each fragment is alone in its cell on a clean face, where a film that grows is crowded and rough. Energies are electronic, with no zero-point energy unless they say so. The slab is Rh80, with its lowest 48 atoms held, in a cell of 1.16 nm² by 25 Å, with a dipole correction. Its k-mesh is 2×2 shifted for structures and 3×3 for energies, which are extrapolated from a Gaussian smearing of 0.2 eV. Each energy had a search for lower electronic states. rev-vdW-DF2's also tested for a magnet, and the other methods have spin only where it found one. Wavenumbers are with the slab held still, so by the reduced mass the stretch of a bond to one of its atoms is too low, by up to about half where that atom is much the lighter. Reactants and products are each at their lowest found, and apart, from runs that aren't among those timed here. Atoms count as bonded within 1.22 times the sum of their covalent radii plus 0.1 Å, and hollows of different stacking aren't told apart.", "search": "The learned potential PET-MAD began 18 scans and 40 guesses with the bonds half made, and refined the lowest, which it also tried at 24 other places. Another learned potential climbed from 32 copies of the lowest tops. DFT tried 4 of the lowest paths, and a lower one may exist. Moves between sites and conformers are taken to be faster than the step. One calculator jumped between all these structures, which is the likely cause of any warning on its trajectory's energy.", "known_errors": ["Against 15 barriers of small molecules on Ru, Rh, Ir and NiAl, derived from measurements (three are those of functionals that match molecular beams, one of them RPBE), the mean absolute error was 0.41 eV (46% of the mean size) in rev-vdW-DF2, 0.50 (55%) in r²SCAN+rVV10, 0.35 (39%) in optB88-vdW and 0.16 (18%) in RPBE. On average rev-vdW-DF2 put the 7 from the gas 0.56 eV (77%) too low, the 5 splittings on the surface 0.29 eV (31%) too low and the 3 recombinations 0.28 eV (22%) too high. In rev-vdW-DF2, 29 differences between them of over 0.2 eV (0.87 on average) were 58% off, and 86% had the right sign. So rev-vdW-DF2 missed our pass mark (0.2 eV and 25%, with differences under 50% off and 85% right in sign). RPBE met it. Trends between faces are barely tested. No measured case had a halogen, a precursor or a large ligand, or was on Mo or a silicide.", "A random 162 steps were searched again on PET-MAD alone, about three times as hard and from another seed. In rev-vdW-DF2 its top was over 0.1 eV lower (about 14% of a typical barrier) in 24, and that much higher in 11. Only 10 of the lower ones were converged saddles that lead to the products, and those were at most 0.5 eV lower.", "As a test of the program alone, VASP made r²SCAN+rVV10 single points on the same structures for 1099 steps of smaller fragments without spin. Its barriers differed from our DFT code's by a mean 0.004 eV (0.6% of their mean size), and by at most 0.03."], "outcome": "The top is a saddle that was converged on DFT's forces, with a negative curvature along its mode. DFT relaxations from its two sides gave the structures before and after it. Those could stop at 0.05 eV/Å, so either may be a shelf and no true minimum.", "top_above_the_reactants_eV": {"rev-vdW-DF2": 0.98, "r²SCAN+rVV10": 1.11, "optB88-vdW": 1.0, "RPBE": 0.95, "range": "0.16 eV, 16% of their mean size (0.13 eV without RPBE)"}, "reaction_energy_eV": {"rev-vdW-DF2": -0.36, "r²SCAN+rVV10": -0.39, "optB88-vdW": -0.32, "RPBE": -0.29, "range": "0.10 eV, 29% of their mean size (0.07 eV without RPBE)", "signs": "agree"}, "rates": {"about": "By transition-state theory, at kT/h over the highest in free energy of the top and the two sides, with no tunnelling, diffusion or count of equivalent paths. Where two fragments meet, a constant is per site, and is to be multiplied by both coverages. The adsorbate's atoms vibrate harmonically on a rigid slab, with imaginary modes and those under 50 cm⁻¹ raised to that, which understates the entropy of what is loosely bound.", "°C": [200, 300, 400], "forward": {"rev-vdW-DF2_zero_point_change_to_the_top_eV": -0.12, "rev-vdW-DF2_prefactor_over_the_top_at_300_°C_per_s": "2.1e+12", "log10_rate_constant_per_s": {"rev-vdW-DF2": [3.1, 4.7, 5.9], "r²SCAN+rVV10": [1.8, 3.6, 4.9], "optB88-vdW": [3.0, 4.6, 5.8], "RPBE": [3.4, 5.0, 6.1], "range": [1.6, 1.4, 1.2], "range_without_RPBE": [1.3, 1.1, 1.0]}}, "backward": {"rev-vdW-DF2_zero_point_change_to_the_top_eV": -0.12, "rev-vdW-DF2_prefactor_over_the_top_at_300_°C_per_s": "6.0e+12", "log10_rate_constant_per_s": {"rev-vdW-DF2": [-0.2, 2.0, 3.7], "r²SCAN+rVV10": [-1.9, 0.6, 2.5], "optB88-vdW": [0.0, 2.3, 3.9], "RPBE": [0.8, 2.9, 4.4], "range": [2.7, 2.3, 1.9], "range_without_RPBE": [1.9, 1.7, 1.4]}}}, "in_rev-vdW-DF2": {"apart": {"cyclo[C(CHCH3)CHCHCHCH]*": "C to 1 Rh (×6)", "O*": "O to 4 Rh", "cyclo[C(CHCH2)CHCHCHCH]*": "C to 1 Rh (×7)", "OH*": "O to 2 Rh"}, "along_the_path": {"before": {"eV_against_the_top_on_the_structures_mesh": -1.05, "parting_C1–H3_Å": 1.1, "forming_H3–O16_Å": 2.65, "bonded": "C to 1 Rh (×6); O to 4 Rh"}, "top": {"eV_against_the_top_on_the_structures_mesh": 0.0, "parting_C1–H3_Å": 1.34, "forming_H3–O16_Å": 1.23, "bonded": "C to 1 Rh (×5); O to 2 Rh"}, "after": {"eV_against_the_top_on_the_structures_mesh": -0.32, "parting_C1–H3_Å": 2.0, "forming_H3–O16_Å": 0.99, "bonded": "C to 1 Rh (×5); O to 2 Rh"}}, "at_the_top": {"bonds_to_the_slab_Å": {"C7–Rh(s)": [2.17], "C8–Rh(s)": [2.23], "C10–Rh(s)": [2.29], "C12–Rh(s)": [2.12], "C14–Rh(s)": [2.12], "O16–Rh(s)": [1.98, 1.98]}, "own_bonds_Å": {"C1–H3": 1.34, "C1–C5": 1.42, "C5–C7": 1.43, "C7–C8": 1.47, "C8–C10": 1.44, "C10–C12": 1.46, "C7–C14": 1.49, "C12–C14": 1.48, "H3–O16": 1.23}, "bader_charge_e": -0.73, "bader_charges_e": {"C1": -0.13, "C5": -0.04, "C7": -0.07, "C8": -0.1, "C10": -0.09, "C12": -0.09, "C14": -0.1, "O16": -0.84}, "work_function_eV": {"clean": 5.37, "with_it": 4.52}, "d_band_centre_of_the_bonded_atoms_when_clean_eV": -1.69, "largest_move_of_a_slab_atom_Å": 0.14, "wavenumbers_cm-1": "1250i 66 94 105 166 216 289 304 347 380 386 395 463 563 580 602 613 664 751 757 762 799 856 862 871 937 966 972 1012 1025 1104 1180 1207 1224 1239 1266 1287 1325 1347 1411 1497 2993 2994 3009 3047 3079 3091 3105", "structure_Å": "C1 0.00 0.00 3.21; H2 0.89 0.46 3.66; H3 -0.27 0.95 2.30; H4 -0.91 0.08 3.82; C5 0.18 -1.23 2.53; H6 -0.68 -1.91 2.47; C7 1.42 -1.79 2.09; C8 2.74 -1.14 2.14; H9 2.89 -0.14 2.56; C10 3.74 -2.17 2.13; H11 4.76 -2.04 2.50; C12 3.09 -3.48 2.05; H13 3.51 -4.35 2.56; C14 1.63 -3.26 2.00; H15 0.97 -3.92 2.58; O16 -0.38 1.83 1.46; Rh(s) 0.95 -1.07 0.10; Rh(s) 3.69 -1.05 0.13; Rh(s) 3.67 -3.78 0.03; Rh(s) 0.99 -3.76 0.04; Rh(s) -1.78 1.63 0.09; Rh(s) 1.02 1.66 0.07"}}, "run_times": ["a search for a fragment's poses with the learned potential PET-MAD (95 atoms): 783 s on 16 vCPUs (AMD EPYC).", "a search for a step's saddles with the learned potential PET-MAD (96 atoms): 2,132 s on 16 vCPUs (AMD EPYC).", "rev-vdW-DF2 search for a saddle and its ends in our DFT code, with the learned potential PET-MAD choosing the steps, 2 runs (96 atoms): 915 to 1,749 s each on 16 vCPUs (AMD EPYC).", "rev-vdW-DF2 relaxation of a slab in our DFT code (80 atoms): 67 s on 16 vCPUs (Intel Xeon).", "rev-vdW-DF2 single point on a slab in our DFT code, with a search for lower electronic states, 3 runs (80 to 96 atoms): 36 to 509 s each on 16 vCPUs (AMD EPYC).", "r²SCAN+rVV10 single point on a slab in our DFT code, with a search for lower electronic states, 2 runs (80 to 96 atoms): 157 to 816 s each on 16 vCPUs (AMD EPYC, Intel Xeon).", "optB88-vdW single point on a slab in our DFT code, with a search for lower electronic states, 2 runs (80 to 96 atoms): 129 to 252 s each on 16 vCPUs (Intel Xeon).", "RPBE single point on a slab in our DFT code, with a search for lower electronic states, 2 runs (80 to 96 atoms): 91 to 153 s each on 16 vCPUs (Intel Xeon).", "searches for saddles and their ends with a learned potential, and not DFT (96 atoms): 21 s on one shared H100.", "rev-vdW-DF2 force constants of an adsorbate by finite differences in our DFT code, 3 runs (96 atoms): 681 to 2,467 s each on 16 vCPUs (AMD EPYC, Intel Xeon)."]}